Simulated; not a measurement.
{"material": "amorphous SiO₂/largely crystalline HfO₂ with an oxide layer of 75% Ti and 25% Dy", "family": "dipole layers between amorphous silica and largely crystalline hafnia", "design": {"dopant": "Dy", "codopant": "Ti", "share": 75}, "added_cations_1e14_per_cm2": {"Dy": 1.81, "Ti": 5.44}, "method": "Learned potentials made this structure. NEP89 quenched the two films, and PET-MAD relaxed them, and then, with every mass set to 25 u, melted the middle of the stack at 5000 K, held it at 3200 K for 4.5 ps, cooled it to 1400 K in 9 ps and then to 100 K, and relaxed it. r²SCAN in our DFT code at 500 eV (PAW, Γ point, dipole correction) then relaxed it for up to 12 steps, towards 0.12 eV/Å. Atoms tagged 0 stayed where the potentials put them, and those tagged 2 moved as one body. The undoped stacks' and crystalline oxides' values were calculated beforehand in our DFT code, with the same PAW files. A threshold shift is the vacuum step of a blank, which is the same stack with a layer of HfO₂, less this stack's. The learned potential is poor for open 4f shells, so it melted Y in place of Dy, and only the DFT relaxation tells the two apart. There Dy is trivalent, with its 4f electrons held in the core, so their levels are left out of the gap.", "check_against_measurements": "This method missed its check: for six elements, differences between mean shifts were 0.32 V off, where 0.25 was allowed and predicting no change gives 0.44. That supports a large change's direction, and not its size. The other quantities are unchecked. Measured with Dy alone, in other stacks: about −0.25 V from a 1 nm cap, of which an unknown share reached the interface (Van Elshocht et al., Journal of Vacuum Science and Technology B 27, 209, 2009). Measured with Ti alone, in other stacks: about +0.25 V for 1 nm of its oxide (Maeng et al., Applied Physics Letters 96, 082905, 2010).", "limits": "There is no silicon channel, gate metal or fixed charge, and the layer was put at the interface by hand. The potentials have no explicit long-range electrostatics. PET-MAD's energies favour large dipoles more than r²SCAN's do, so it probably exaggerates differences between layers. The slab's free faces can set its gap. The melt's height is fixed by an assumed volume for each oxide, which the added thickness mostly repeats.", "note": "This is one small glass. Its step scatters from glass to glass by 0.6 to 1.2 V, depending on the layer, so only the mean of many is a prediction. A state's shares are as our DFT code divides it among the atoms, and another division would give other shares.", "caution": "Some of these results are doubtful; see the notes after them.", "zero_of_the_shifts": "The blank only adds HfO₂ to HfO₂, which should shift nothing, yet its vacuum step lies 0.26 ± 0.05 V from that of the stack with no layer, for an unknown cause. So the zero of these shifts is unsure by about that much, and those from the blank were mostly more negative than the measured ones. This layer's mean shift is negative from the blank and positive from the stack with no layer, so the calculation doesn't show which way it moves a threshold.", "threshold_shift_of_all_cells_V": {"mean": -0.011, "standard_error": 0.064, "cells": 127, "mean_from_the_stack_with_no_layer": 0.257}, "r2SCAN": {"vacuum_step_hafnia_less_silica_eV": -0.734, "slab_gap_eV": 3.062, "highest_filled_state_shares": {"Si": 0.0, "O": 0.95, "Hf": 0.05, "Dy": 0.0, "Ti": 0.0}, "lowest_empty_state_shares": {"Si": 0.02, "O": 0.21, "Hf": 0.0, "Dy": 0.0, "Ti": 0.76}, "threshold_shift_V": -0.685, "largest_force_left_eV_per_angstrom": 0.072, "dopants": {"Dy": {"effective_coordination_number": 6.28, "oxygen_bond_angstrom": 2.332, "share_of_its_oxygens_on_Si": 0.2, "share_of_its_oxygens_on_Hf": 0.8}, "Ti": {"effective_coordination_number": 4.08, "oxygen_bond_angstrom": 1.838, "share_of_its_oxygens_on_Si": 0.61, "share_of_its_oxygens_on_Hf": 0.3}}, "Si_O_Si_bridges": 39, "oxygens_on_one_Si": 18, "O_O_bonds": 0}, "structure_from_the_learned_potentials": {"cell_angstrom": [10.5, 10.5, 29.0], "elements": "Si O O Si Si Si Si O O Si Si O Si O O O O O O Si O O Si O O O O Si O Si O Si O O O O O O Si O O O Si O Si O Si Si O Si O Si Si O O Si O O O O O O O Si O Si O O O O O O O O O Hf Hf Hf O O O Hf O Hf O Hf O Hf Hf Hf O O O Hf O O Hf Hf O O Hf Hf O O O Hf O O Hf O O Hf O O O O O Hf Hf O O Hf O O Hf O O Hf Hf O O O O O O O O O O O Hf O O O Dy O O O O O O O O O O O O Ti Ti Dy O Ti Ti O O Ti Ti", "tags": "00011000001101010111011001100101111101110100111110001101111001001010101012121222221222212211211211212121112211121121212211221222211121121121112211111111111111111111111", "positions_angstrom": [[0.76, 0.581, 5.948], [4.452, 4.374, 8.114], [8.65, 3.185, 6.837], [5.585, 6.111, 11.963], [7.71, 7.731, 10.857], [4.683, 7.5, 6.647], [5.706, 1.906, 6.04], [0.191, 9.733, 6.655], [2.17, 0.05, 5.295], [8.631, 1.666, 6.248], [4.157, 7.163, 14.63], [4.778, 6.603, 13.248], [9.533, 9.768, 7.797], [9.502, 4.068, 11.704], [4.379, 6.017, 6.034], [3.962, 2.194, 13.033], [1.183, 1.844, 6.873], [0.421, 8.043, 15.704], [7.707, 8.728, 15.98], [9.024, 3.417, 10.275], [5.341, 3.475, 5.776], [5.494, 9.866, 9.291], [8.118, 9.55, 14.632], [3.704, 10.429, 7.55], [3.813, 7.754, 8.003], [3.276, 8.556, 10.301], [9.313, 7.75, 11.159], [9.352, 4.511, 7.441], [2.787, 3.875, 6.137], [10.468, 3.767, 12.964], [4.206, 8.718, 5.657], [4.171, 2.7, 14.582], [10.224, 10.028, 9.258], [7.38, 3.362, 10.208], [5.229, 7.684, 15.69], [4.901, 6.586, 10.541], [7.197, 1.58, 5.498], [6.885, 10.132, 13.739], [3.306, 4.25, 9.259], [3.133, 6.031, 15.221], [8.646, 0.603, 7.49], [7.209, 9.25, 11.221], [1.56, 3.396, 7.084], [2.054, 3.38, 8.63], [3.698, 7.147, 9.561], [4.16, 3.479, 10.397], [9.8, 8.729, 12.363], [4.3, 9.806, 10.458], [0.792, 8.508, 12.892], [7.62, 7.162, 7.796], [9.89, 1.242, 5.255], [4.726, 0.668, 8.58], [6.412, 10.308, 12.19], [4.831, 9.856, 11.983], [8.622, 8.436, 7.793], [10.384, 0.487, 10.571], [7.34, 7.084, 9.404], [3.85, 0.866, 9.977], [5.831, 4.508, 12.161], [9.582, 4.357, 9.037], [0.354, 4.46, 6.806], [8.846, 8.412, 13.686], [4.675, 0.869, 5.321], [4.265, 4.461, 6.49], [9.689, 1.922, 10.238], [3.661, 10.243, 5.925], [2.763, 5.793, 9.537], [8.454, 5.859, 7.212], [0.685, 5.086, 13.598], [5.608, 1.663, 7.657], [7.054, 6.759, 11.962], [6.298, 7.531, 6.909], [10.321, 10.282, 18.188], [6.479, 1.602, 23.743], [4.842, 1.649, 19.98], [5.041, 1.601, 22.217], [9.551, 1.902, 15.787], [10.296, 5.096, 22.213], [6.153, 10.35, 21.93], [8.924, 5.095, 23.681], [3.627, 6.856, 21.738], [10.291, 1.6, 22.214], [7.6, 8.736, 19.059], [5.038, 8.602, 22.223], [3.625, 10.354, 21.735], [7.626, 10.349, 23.315], [8.885, 3.341, 21.73], [0.962, 8.544, 17.714], [7.629, 6.849, 23.315], [7.629, 3.346, 23.313], [0.546, 5.083, 16.363], [2.072, 6.847, 17.999], [3.667, 8.606, 23.695], [8.576, 3.214, 19.448], [4.782, 5.13, 20.169], [8.879, 6.851, 21.731], [3.735, 10.396, 19.602], [8.837, 10.25, 19.614], [1.227, 8.601, 23.742], [10.006, 5.046, 19.882], [2.376, 6.851, 23.32], [5.944, 5.173, 18.548], [6.162, 3.349, 21.922], [2.31, 8.956, 19.241], [9.264, 0.111, 15.03], [3.35, 3.373, 19.669], [0.912, 3.348, 21.922], [6.484, 5.097, 23.743], [0.923, 1.625, 18.548], [0.95, 1.528, 16.407], [1.785, 3.432, 18.295], [2.378, 3.349, 23.316], [1.952, 0.404, 14.062], [2.336, 5.242, 19.894], [0.905, 6.851, 21.929], [4.87, 6.893, 18.219], [0.903, 10.352, 21.929], [8.63, 6.909, 19.523], [2.374, 10.352, 23.319], [8.919, 8.601, 23.686], [7.095, 3.74, 17.614], [6.143, 8.313, 17.384], [3.669, 1.601, 23.691], [3.634, 3.347, 21.734], [0.911, 5.241, 18.424], [6.154, 6.852, 21.932], [1.232, 5.098, 23.742], [10.29, 8.602, 22.215], [5.045, 5.098, 22.218], [7.516, 5.047, 19.816], [5.357, 3.754, 14.892], [9.984, 6.982, 17.993], [8.875, 10.352, 21.728], [4.624, 3.608, 18.105], [4.678, 8.63, 20.191], [6.479, 8.6, 23.745], [2.249, 1.555, 20.068], [9.934, 8.514, 20.131], [1.226, 1.604, 23.744], [9.988, 1.654, 20.088], [3.408, 7.054, 19.612], [9.697, 2.827, 17.805], [3.673, 5.1, 23.687], [8.919, 1.596, 23.688], [9.072, 6.759, 15.929], [2.691, 3.26, 15.057], [7.594, 1.418, 19.147], [1.214, 2.826, 12.487], [8.09, 4.999, 15.167], [6.441, 1.378, 11.773], [9.637, 10.271, 11.846], [3.006, 0.971, 17.859], [5.254, 10.029, 17.982], [4.386, 1.424, 15.602], [7.516, 2.035, 15.838], [2.213, 9.561, 16.351], [1.438, 0.599, 11.097], [5.824, 3.04, 11.157], [1.776, 4.875, 15.075], [5.753, 1.686, 17.797], [9.783, 2.946, 14.178], [2.625, 0.82, 16.094], [1.564, 8.99, 14.492], [3.166, 8.361, 14.16], [7.392, 6.578, 17.702], [2.264, 1.418, 12.534], [7.002, 3.769, 15.721]]}, "structure_after_r2SCAN": {"cell_angstrom": [10.5, 10.5, 29.0], "elements": "Si O O Si Si Si Si O O Si Si O Si O O O O O O Si O O Si O O O O Si O Si O Si O O O O O O Si O O O Si O Si O Si Si O Si O Si Si O O Si O O O O O O O Si O Si O O O O O O O O O Hf Hf Hf O O O Hf O Hf O Hf O Hf Hf Hf O O O Hf O O Hf Hf O O Hf Hf O O O Hf O O Hf O O Hf O O O O O Hf Hf O O Hf O O Hf O O Hf Hf O O O O O O O O O O O Hf O O O Dy O O O O O O O O O O O O Ti Ti Dy O Ti Ti O O Ti Ti", "tags": "00011000001101010111011001100101111101110100111110001101111001001010101012121222221222212211211211212121112211121121212211221222211121121121112211111111111111111111111", "positions_angstrom": [[0.76, 0.581, 5.948], [4.452, 4.374, 8.114], [8.65, 3.185, 6.837], [5.5, 6.184, 11.914], [7.634, 7.797, 10.836], [4.683, 7.5, 6.647], [5.706, 1.906, 6.04], [0.191, 9.733, 6.655], [2.17, 0.05, 5.295], [8.631, 1.666, 6.248], [4.024, 7.36, 14.471], [4.552, 6.691, 13.093], [9.533, 9.768, 7.797], [9.348, 4.221, 11.608], [4.379, 6.017, 6.034], [3.904, 2.414, 12.868], [1.183, 1.844, 6.873], [0.248, 8.355, 15.528], [7.586, 9.075, 15.888], [8.916, 3.469, 10.23], [5.341, 3.475, 5.776], [5.433, 9.854, 9.297], [8.022, 9.819, 14.518], [3.704, 10.429, 7.55], [3.813, 7.754, 8.003], [3.185, 8.576, 10.277], [9.23, 7.816, 11.15], [9.352, 4.511, 7.441], [2.787, 3.875, 6.137], [10.442, 3.998, 12.768], [4.206, 8.718, 5.657], [4.02, 2.988, 14.398], [10.2, 10.057, 9.25], [7.282, 3.444, 10.106], [5.188, 7.891, 15.42], [4.867, 6.612, 10.46], [7.197, 1.58, 5.498], [6.772, 10.331, 13.63], [3.27, 4.295, 9.235], [2.995, 6.276, 15.14], [8.646, 0.603, 7.49], [7.149, 9.33, 11.153], [1.56, 3.396, 7.084], [2.054, 3.38, 8.63], [3.634, 7.174, 9.541], [4.073, 3.546, 10.406], [9.705, 8.844, 12.311], [4.204, 9.827, 10.435], [0.704, 8.643, 12.801], [7.62, 7.162, 7.796], [9.89, 1.242, 5.255], [4.726, 0.668, 8.58], [6.322, 10.397, 12.081], [4.755, 9.892, 11.944], [8.622, 8.436, 7.793], [10.306, 0.568, 10.523], [7.312, 7.096, 9.397], [3.801, 0.897, 9.939], [5.816, 4.6, 12.113], [9.582, 4.357, 9.037], [0.354, 4.46, 6.806], [8.727, 8.598, 13.637], [4.675, 0.869, 5.321], [4.265, 4.461, 6.49], [9.57, 1.977, 10.207], [3.661, 10.243, 5.925], [2.699, 5.825, 9.489], [8.454, 5.859, 7.212], [0.675, 5.339, 13.326], [5.608, 1.663, 7.657], [6.94, 6.892, 11.973], [6.298, 7.531, 6.909], [10.016, 10.683, 17.9], [6.166, 1.978, 23.462], [4.565, 2.017, 19.709], [4.728, 1.976, 21.936], [9.357, 2.223, 15.587], [9.983, 5.472, 21.932], [5.84, 10.725, 21.649], [8.611, 5.47, 23.4], [3.314, 7.232, 21.456], [9.978, 1.976, 21.933], [7.317, 9.072, 18.824], [4.725, 8.978, 21.942], [3.312, 10.73, 21.454], [7.313, 10.725, 23.034], [8.572, 3.716, 21.448], [0.66, 8.914, 17.532], [7.316, 7.224, 23.034], [7.316, 3.721, 23.032], [0.313, 5.445, 16.093], [1.793, 7.222, 17.765], [3.355, 8.982, 23.414], [8.283, 3.581, 19.172], [4.472, 5.52, 19.878], [8.566, 7.226, 21.449], [3.473, 10.744, 19.342], [8.542, 10.621, 19.341], [0.914, 8.977, 23.461], [9.699, 5.395, 19.597], [2.063, 7.226, 23.038], [5.668, 5.523, 18.284], [5.849, 3.724, 21.641], [2.029, 9.339, 19.005], [9.147, 0.418, 14.82], [3.07, 3.733, 19.391], [0.6, 3.724, 21.641], [6.172, 5.472, 23.462], [0.656, 1.992, 18.31], [0.755, 1.885, 16.18], [1.517, 3.795, 18.024], [2.065, 3.724, 23.035], [1.836, 0.666, 13.862], [2.034, 5.6, 19.64], [0.592, 7.226, 21.648], [4.61, 7.255, 17.944], [0.59, 10.727, 21.648], [8.344, 7.25, 19.265], [2.061, 10.727, 23.038], [8.607, 8.976, 23.404], [6.857, 4.056, 17.408], [5.924, 8.654, 17.172], [3.356, 1.977, 23.41], [3.321, 3.723, 21.452], [0.64, 5.604, 18.171], [5.841, 7.227, 21.65], [0.919, 5.474, 23.461], [9.977, 8.977, 21.934], [4.732, 5.474, 21.937], [7.201, 5.4, 19.588], [5.148, 4.089, 14.726], [9.723, 7.318, 17.754], [8.562, 10.727, 21.447], [4.354, 3.969, 17.836], [4.407, 8.983, 19.909], [6.167, 8.975, 23.464], [1.964, 1.936, 19.82], [9.672, 8.886, 19.827], [0.914, 1.98, 23.462], [9.694, 2.021, 19.817], [3.142, 7.404, 19.339], [9.444, 3.191, 17.54], [3.36, 5.475, 23.406], [8.606, 1.971, 23.407], [8.873, 7.065, 15.698], [2.512, 3.507, 14.822], [7.32, 1.763, 18.86], [1.152, 3.054, 12.21], [7.963, 5.257, 14.953], [6.345, 1.438, 11.599], [9.541, 10.379, 11.791], [2.801, 1.361, 17.64], [5.0, 10.364, 17.719], [4.222, 1.73, 15.432], [7.324, 2.36, 15.576], [1.971, 9.928, 16.197], [1.365, 0.713, 10.99], [5.752, 3.129, 11.099], [1.616, 5.155, 14.894], [5.47, 2.027, 17.55], [9.781, 3.232, 14.015], [2.418, 1.174, 15.891], [1.453, 9.252, 14.369], [3.059, 8.598, 14.061], [7.15, 6.891, 17.465], [2.2, 1.639, 12.347], [6.817, 4.087, 15.515]]}, "notes_on_the_results": {"known_limit": "Where our DFT code holds a lanthanide's 4f shell in the core, it uses pslibrary's PAW files with an added f projector. That projector was set by agreement with VASP, so a repeat in VASP isn't wholly independent. "}, "run_times": ["melt and quench of 2 cells with the learned potential PET-MAD, 64 runs (167 atoms): 2,048 to 5,146 s each on 4 vCPUs (AMD EPYC, Intel Xeon).", "r²SCAN relaxation in our DFT code, 127 runs (167 atoms): 100 to 1,174 s each on 16 vCPUs (AMD EPYC, Intel Xeon).", "HSE06 single point in our DFT code, 4 runs (167 atoms): 507 to 1,115 s each on 16 vCPUs (AMD EPYC, Intel Xeon)."]}